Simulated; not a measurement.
{"formula": "Ba4BiAsO", "space_group": "Cmcm", "property": "spin–orbit splittings at the band edges", "method": {"name": "r²SCAN with spin–orbit coupling", "program": "dft", "known_error": "In our tests on 11 semiconductors with no atom heavier than tellurium, r²SCAN's split-off energies were typically 5% under the measured ones (in Carrier and Wei, arXiv:cond-mat/0403409), while its gaps are usually too narrow, and its spin splittings have had only one test against measurement (Sakano et al., arXiv:1205.3005)."}, "notes": ["The bands, and so the gap, were made self-consistent with spin–orbit coupling, with no atom moved.", "The crystal has an inversion, which with time reversal keeps every level twofold, so no band's spins are split.", "Coordinates of k are in the reciprocal axes of the conventional cell.", "The remaining notes are on the crystal's structure and ground state.", "The ground state's two gaps alone don't show whether spin–orbit coupling has inverted the bands.", "Without spin–orbit coupling, the gap in r²SCAN+rVV10 of a compound of Pb, Bi or Po can be far wider than the real one, as it is in PbTe and Bi₂Te₃.", "With spin–orbit coupling a gap in r²SCAN+rVV10 is usually too narrow, unless the bands are inverted, so it needn't be nearer the real one than the gap without."], "caution": "Some of these results are doubtful; see the notes after them.", "structure": {"cell": {"a": 7.333, "b": 18.042, "c": 7.379}, "sites": [["Ba", "4c", 0, 0.0649, 0.25], ["Ba", "4c", 0, 0.4143, 0.25], ["Ba", "8d", 0.25, 0.25, 0], ["Bi", "4c", 0, 0.6089, 0.25], ["As", "4c", 0, 0.8825, 0.25], ["O", "4c", 0, 0.2635, 0.25]], "relaxed_in": "r²SCAN+rVV10", "starting_structure": "a calculated one from the Alexandria database"}, "values": {"r²SCAN_gap_without_the_coupling_eV": 0.93, "r²SCAN_gap_with_the_coupling_eV": 0.57, "valence_top_at": "Γ", "conduction_bottom_at": "zone-boundary point k = (0, 1, 0)", "valence_spin_splitting_meV": 0, "valence_spin_splitting_coefficient_α_eV_Å": 0, "conduction_spin_splitting_meV": 0, "conduction_spin_splitting_coefficient_α_eV_Å": 0}, "ground_state": {"method": "r²SCAN+rVV10", "program": "dft", "energy_above_hull_meV_per_atom": 19, "magnetic_order": "none"}, "notes_on_the_results": {"notes": ["In so narrow a gap the coupling may have inverted the bands, which this calculation doesn't check.", "Without the coupling, neither edge is a threefold level that lies clear of the other bands, so no split-off energy is given.", "The remaining notes are on the crystal's structure and ground state.", "The crystal lies 19 meV per atom above another structure of this formula, one from OQMD in space group I4mm."]}, "run_times": {"this_property": ["r²SCAN single point, 2 runs (14 atoms): 13 s (3×3×3 k-mesh) and 28 s (72 k-points) on 4 vCPUs (AMD EPYC).", "r²SCAN single point with band energies (14 atoms, 72 k-points, bands at 76 k-points): 18 s on 16 vCPUs (AMD EPYC).", "r²SCAN single point with band energies, 3 runs (14 atoms, 72 k-points): from 26 s (bands at 5 k-points) to 29 s (bands at 9 k-points) on 4 vCPUs (AMD EPYC), summing to 82 s.", "r²SCAN+SOC single point with band energies (14 atoms, 36 k-points, with a search for the band edges over many further k-points): 30 s on 16 vCPUs (AMD EPYC).", "Together these used 21 vCPU-minutes."]}}